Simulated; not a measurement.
{"formula": "MgTe2", "space_group": "Pa-3", "property": "core-level binding energy in X-ray photoemission", "of": {"line": "Te 3d5/2"}, "method": {"name": "HSE06 without the valence electrons' spin–orbit coupling, with a core electron taken out of one atom in a supercell of 24 atoms, and the valence electrons relaxed (ΔSCF)", "program": "dft", "known_error": "In our tests without moments, this calculation in HSE06 put 15 measured lines of elements past Ti too low by 0.4 to 2.8 eV, so only differences between one element's crystals should be set against measurements."}, "notes": ["The hole leaves the supercell charged. The DFT code adds 0.27 eV for its periodic images, with the electrons' permittivity of 8.8 that it gives in r²SCAN.", "Counted from the valence band's top, an energy tells as much of that top as of the atom's charge, and a spectrum that is counted from the Fermi level would lie higher.", "If the valence band's top is mainly of the p states of Te, spin–orbit coupling would raise it, and the energy with it, by tenths of an eV.", "The energies are the calculation's own, with no measured line to set their scale. In the supercell, the DFT code's search for a lower state of the electrons was off. Satellites, vibrations and surfaces are left out.", "The remaining notes are on the crystal's structure and ground state.", "The gap in r²SCAN+rVV10 is typically 20 to 30% too narrow, by our tests."], "values": {"binding_energy_from_the_valence_band_top_eV": 569.4, "counted_from": "the valence band's top"}, "structure": {"cell": {"a": 7.044}, "sites": [["Mg", "4a", 0, 0, 0], ["Te", "8c", 0.3868, 0.3868, 0.3868]], "relaxed_in": "r²SCAN+rVV10", "starting_structure": "a measured one from the Crystallography Open Database"}, "ground_state": {"method": "r²SCAN+rVV10", "program": "dft", "energy_above_hull_meV_per_atom": 0, "magnetic_order": "none"}, "notes_on_the_results": {"notes": ["The same calculation in plain r²SCAN gives 572.28 eV. Part of that difference is the core's own, and alike in all of the element's crystals."]}, "run_times": {"this_property": ["HSE06 single point (12 atoms, 32 k-points): 26 s on 16 vCPUs (AMD EPYC).", "r²SCAN DFPT permittivity and Born charges with their ground state (12 atoms, 54 k-points, 96-point k-mesh for the field's response in a reduced basis): 1.8 min on 16 vCPUs (AMD EPYC).", "pydefect, image-charge correction: 2 s on 4 vCPUs (AMD EPYC).", "HSE06 ΔSCF core-level binding energy from a ground state and a spin-polarised core-hole run (24 atoms, 16 k-points): 5.8 min on 16 vCPUs (AMD EPYC).", "r²SCAN+rVV10 single point (12 atoms, 32 k-points): 13 s on 4 vCPUs (Intel Xeon).", "r²SCAN single point (12 atoms, 32 k-points): 3 s on 4 vCPUs (AMD EPYC).", "r²SCAN ΔSCF core-level binding energy from a ground state and a spin-polarised core-hole run (24 atoms, 16 k-points): 17 s on 16 vCPUs (AMD EPYC).", "Together these used 2.3 vCPU-hours."]}}